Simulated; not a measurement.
{"formula": "La2Te3", "space_group": "Pnma", "property": "effective masses", "method": {"name": "r²SCAN+rVV10 without spin–orbit coupling or phonons, as the bare bands' conductivity masses, averaged over each edge's carriers at 300 K", "program": "The DFT code and BoltzTraP2 26.3.1", "known_error": "In our tests against HSE06 with spin–orbit coupling, r²SCAN's mean masses were 8% off for the electrons of 12 semiconductors and 13% off for the holes of nine, which were mostly too light."}, "notes": ["A carrier's mass is the harmonic mean over directions.", "The distance to the next band is the least at one k-point, among the states within 0.1 eV of the edge.", "Spin–orbit coupling on its heavy atoms can change the masses markedly.", "The remaining notes are on the crystal's structure and ground state.", "The ground state's band edges weren't searched for again with spin–orbit coupling, so its gap with that may be too wide. The ground state's two gaps alone don't show whether spin–orbit coupling has inverted the bands.", "With spin–orbit coupling a gap in r²SCAN+rVV10 is usually too narrow, unless the bands are inverted, so it needn't be nearer the real one than the gap without."], "caution": "The crystal's structure or ground state is in some doubt; see the notes after the results.", "structure": {"cell": {"a": 12.474, "b": 4.524, "c": 12.114}, "sites": [["La", "4c", 0.0126, 0.25, 0.1867], ["La", "4c", 0.1942, 0.25, 0.5023], ["Te", "4c", 0.1211, 0.25, 0.9431], ["Te", "4c", 0.2724, 0.25, 0.2017], ["Te", "4c", 0.4543, 0.25, 0.8753]], "relaxed_in": "r²SCAN+rVV10", "starting_structure": "a calculated one from the Alexandria database"}, "values": {"electron_mass_mₑ": 0.48, "electron_masses_by_direction_mₑ": {"along c": 0.44, "along b": 0.45, "along a": 0.56}, "electron_density_of_states_mass_mₑ": 0.47, "effective_density_of_conduction_states_at_300_K_per_cm3": 8e+18, "conduction_bottom_at": "Γ", "distance_to_the_next_conduction_band_eV": 0.54, "hole_mass_mₑ": 0.64, "hole_masses_by_direction_mₑ": {"along c": 0.4, "along a": 0.6, "along b": 1.9}, "hole_density_of_states_mass_mₑ": 0.77, "effective_density_of_valence_states_at_300_K_per_cm3": 1.7e+19, "valence_top_at": "Γ", "distance_to_the_next_valence_band_eV": 0.2}, "ground_state": {"method": "r²SCAN+rVV10", "program": "dft", "energy_above_hull_meV_per_atom": 0, "magnetic_order": "none"}, "notes_on_the_results": {"notes": ["The remaining notes are on the crystal's structure and ground state.", "Learned potentials relaxed some other structures of this formula and put them higher, and DFT didn't calculate them, so one may still be lower.", "In r²SCAN+rVV10, a gap as narrow as this crystal's is often half the real one, or less."]}, "run_times": {"this_property": ["r²SCAN+rVV10 single point with band energies, 6 runs (20 atoms, 32 k-points): from 16 s (bands at 24 k-points) to 3.7 min (bands at 320 k-points) on 16 vCPUs, summing to 7.8 min.", "BoltzTraP2, band interpolation and Boltzmann transport (20 atoms, 6 bands, 387 irreducible k-points): 6 s on 4 vCPUs (AMD EPYC).", "Together these used 2.1 vCPU-hours."]}}